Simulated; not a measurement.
{"material": "amorphous Sb₅₆Te₄₄", "nominal_atomic_percent": {"Sb": 56.0, "Te": 44.0}, "how_its_cells_were_made": "A learned potential (a NEP) cooled 6 melts of about 100 atoms (starting temperature 1200 K) at 0.7 to 6.3 K/ps, under 0.3 GPa, and another, PET-MAD, annealed them. VASP, in r²SCAN+rVV10 without spin, then relaxed each glass's atoms and volume at 0 K. The melts were cooled under a load, which was chosen to bring six trial glasses near their measured densities. So fast a quench leaves more disorder than a real glass has, and the composition may really crystallise or unmix.", "cell": "Number 1 of 6. One cell's values scatter about the glass's.", "atoms_in_the_cell": {"Sb": 56, "Te": 44}, "structure": {"method": "A learned potential's quench, last relaxed in r²SCAN+rVV10 by our DFT code.", "cubic_cell_side_angstrom": 15.135, "positions_angstrom": {"Sb": [[6.69, 8.15, 3.58], [2.66, 9.23, 7.03], [3.54, 5.24, 0.42], [7.62, 10.46, 9.49], [14.19, 5.92, 12.66], [10.45, 6.07, 2.11], [4.48, 3.98, 2.91], [7.27, 0.99, 1.34], [14.99, 0.5, 13.15], [13.14, 3.43, 0.45], [2.0, 2.62, 6.21], [10.76, 4.81, 14.67], [11.74, 1.0, 1.22], [14.16, 7.45, 10.19], [9.24, 2.07, 13.8], [1.46, 13.96, 14.95], [4.79, 10.49, 5.51], [9.88, 14.59, 7.47], [10.82, 10.06, 3.36], [4.79, 13.49, 11.6], [1.63, 3.89, 3.6], [4.6, 0.13, 4.98], [4.25, 12.92, 1.67], [8.79, 0.51, 5.0], [1.32, 14.54, 10.93], [11.83, 7.27, 13.58], [12.11, 10.97, 6.97], [14.11, 5.46, 8.0], [13.63, 2.1, 9.21], [13.91, 14.41, 9.58], [13.93, 0.08, 2.98], [7.91, 4.71, 5.75], [8.6, 3.39, 11.23], [12.78, 2.61, 12.03], [4.58, 9.35, 1.89], [12.45, 14.14, 14.29], [1.52, 2.78, 13.85], [5.85, 12.2, 7.72], [8.54, 8.56, 7.17], [8.53, 12.11, 11.66], [2.03, 1.69, 9.33], [1.22, 7.53, 13.67], [0.74, 11.24, 11.01], [6.88, 13.46, 4.92], [4.97, 4.86, 8.86], [11.3, 9.31, 10.83], [15.05, 9.84, 14.88], [1.82, 6.98, 5.25], [5.64, 2.65, 12.3], [4.69, 5.32, 11.79], [0.93, 6.29, 1.16], [15.13, 13.83, 7.02], [10.77, 1.94, 8.68], [4.5, 0.71, 2.1], [11.42, 2.61, 4.27], [5.36, 9.34, 10.82]], "Te": [[2.71, 14.21, 7.81], [4.85, 1.86, 9.43], [11.04, 0.34, 12.04], [3.78, 1.07, 13.73], [13.39, 10.51, 4.33], [1.77, 5.13, 7.77], [4.95, 7.95, 8.11], [14.5, 1.74, 6.02], [1.71, 8.61, 2.65], [5.12, 5.88, 5.01], [7.07, 12.74, 2.17], [12.81, 8.37, 0.88], [10.37, 12.22, 14.89], [3.13, 12.56, 4.27], [14.55, 12.84, 1.42], [9.12, 3.67, 2.9], [11.09, 4.75, 10.91], [10.8, 3.99, 6.7], [13.15, 4.57, 3.12], [10.56, 12.79, 2.45], [3.79, 11.46, 9.6], [1.59, 8.48, 10.41], [2.37, 11.62, 13.56], [6.06, 11.45, 13.11], [6.88, 3.48, 15.04], [7.05, 14.34, 10.17], [14.83, 11.07, 8.06], [11.01, 7.92, 8.32], [7.77, 9.78, 1.34], [9.23, 10.95, 5.64], [7.39, 14.96, 13.91], [11.06, 11.92, 9.8], [7.76, 6.88, 1.18], [12.04, 13.68, 5.95], [7.73, 5.45, 8.6], [8.86, 9.18, 12.28], [9.6, 7.03, 4.99], [13.6, 10.97, 12.7], [6.69, 1.89, 6.28], [14.16, 7.35, 5.87], [1.28, 1.31, 2.23], [1.66, 3.93, 11.29], [4.61, 7.72, 14.75], [7.5, 5.76, 12.37]]}}, "density": {"method": "The volume that VASP's r²SCAN+rVV10 gave after the learned potential's quench.", "known_error": "It was about 4% under the measured density in 32 chalcogenide glasses and films.", "g_per_cm3": 5.95}, "thermal_conductivity": {"method": "Calculated by the harmonic theory of Allen and Feldman, in r²SCAN+rVV10 without spin, by our plane-wave PAW DFT code. That relaxed the cell's atoms again at its volume, to 0.003 eV/Å, and found its force constants by perturbation theory, at 300 eV and Γ. They were interpolated to 4×4×4 wavevectors. The long-ranged forces of the Born charges are left out in this cell, where the filled and empty levels at that k-point, which may be a defect's, lie within 0.5 eV, and the levels there are smeared by 0.05 eV. A mode's diffusivity sums its couplings to the others by the heat flux, and we gave that sum's delta function a Gaussian's standard deviation of 0.27 meV, which is four spacings of the lower half of the modes. The modes have Bose–Einstein statistics, and the structure is frozen at every temperature. Anharmonicity, the long free paths of sound waves, any electrons' heat and a film's interfaces are left out.", "known_error": "It usually reads low, and it failed its check on changes. For about 35 chalcogenide glasses and films at room temperature, it gave a median of about 0.75 of the measured value, and 0.6 to 1.15 for eight in ten. Most bulk selenides read about 0.7, as did Ge₂Sb₂Te₅, the best-measured film, while one laboratory's films and two Te-rich glasses mostly read high. It followed the changes among bulk Ge–Ga–Se glasses, but among like tellurides it did worse than assuming none. Other temperatures are unchecked, and many such glasses soften or crystallise below 600 K.", "at_300_k_w_per_m_k": 0.149, "along_x_y_and_z_at_300_k_w_per_m_k": [0.151, 0.152, 0.145], "by_temperature_w_per_m_k": {"100 K": 0.14, "150 K": 0.146, "200 K": 0.148, "250 K": 0.149, "300 K": 0.149, "400 K": 0.15, "500 K": 0.15, "600 K": 0.15}}, "notes_on_the_results": {"remarks": ["5 of the 6 melts showed Bragg peaks at first, and ended amorphous only when cooled again, faster."]}, "run_times": ["r²SCAN+rVV10 relaxation, perturbation theory and Allen–Feldman sums in our DFT code (100 atoms): 3,182 s on 16 vCPUs (AMD EPYC)."]}